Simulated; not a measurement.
{"formula": "PdAg2Zn4", "space_group": "P2/m", "property": "plasma frequency and Fermi velocity", "method": {"name": "r²SCAN", "program": "The DFT code and BoltzTraP2 26.3.1", "known_error": "In our tests on 28 metals, its plasma frequencies missed the measured ones by 13% in the median and were mostly too high, most of all in the magnets Fe and FeSn, at 1.7 and 2.6 times the measured."}, "notes": ["BoltzTraP2 interpolated the bands from 3752 irreducible k-points. The sums over the Fermi surface are at 300 K, without spin–orbit coupling. The plasma frequency is Drude's, unscreened. All electrons are taken to have one mean free path λ, which isn't calculated. Correlations that make electrons heavier are left out."], "structure": {"cell": {"a": 6.419, "b": 2.836, "c": 6.517, "beta": 115.21}, "sites": [["Pd", "1a", 0, 0, 0], ["Ag", "2n", 0.1904, 0.5, 0.4294], ["Zn", "2m", 0.4509, 0, 0.2577], ["Zn", "2n", 0.263, 0.5, 0.8693]], "relaxed_in": "r²SCAN", "starting_structure": "a calculated one from the Alexandria database"}, "values": {"plasma_frequency_eV": 7.27, "rms_fermi_velocity_1e5_m_per_s": 10.3, "resistivity_times_mean_free_path_1e-16_ohm_m2": 10.1, "lowest_plasma_frequency_eV": 6.78, "highest_plasma_frequency_eV": 7.97, "resistivity_times_mean_free_path_along_best_axis_1e-16_ohm_m2": 8.8, "resistivity_times_mean_free_path_along_worst_axis_1e-16_ohm_m2": 11.2}, "ground_state": {"method": "r²SCAN", "program": "dft", "energy_above_hull_meV_per_atom": 99, "magnetic_order": "none"}, "notes_on_the_results": {"notes": ["The plasma frequency is 7.97 eV along [10−1], 7.00 along [101] and 6.78 along b, with a root mean square of 7.27. On their own k-mesh, these sums have 0.29 states per eV and atom at the Fermi level.", "The resistivity times λ is 8.80 × 10⁻¹⁶ Ω m² at 2° from [10−1], 10.7 along b and 11.2 at 3° from [101], with a harmonic mean of 10.1."]}, "run_times": {"this_property": ["r²SCAN single point with band energies, 9 runs (7 atoms, 420 k-points): from 6 s (bands at 194 k-points) to 31 s (bands at 1,335 k-points) on 16 vCPUs, summing to 2.1 min.", "BoltzTraP2, band interpolation and Boltzmann transport, 3 runs (7 atoms, 5 bands): from 10 s (194 irreducible k-points) to 15 s (1,335 irreducible k-points) on 4 vCPUs (Intel Xeon), summing to 37 s.", "BoltzTraP2, band interpolation and Boltzmann transport (7 atoms, 5 bands, 3,752 irreducible k-points): 51 s on 32 vCPUs (AMD EPYC).", "Together these used 64 vCPU-minutes."]}}